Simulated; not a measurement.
{"formula": "BaFeI4", "space_group": "I4_122", "property": "magnetic ground state among collinear orders", "method": {"name": "r²SCAN+U+rVV10 (U = 2.5 eV on Fe)", "program": "dft", "known_error": "On oxides and halides with a U in our tests, it told rightly whether a magnet has a net moment or is an antiferromagnet in 158 of 184, missed measured ordered moments by 0.3 μB on average, and gave an order to 10 of 11 that really have none. Its competing phases and elements may have used any of our builds. Put on one zero, their energies agreed within 0.13 meV per atom in nine of ten, but about one magnetic run in fifty ended in another state."}, "notes": ["The moments are spins alone, and a site's is that within a sphere whose radius is about 0.4 of its atom's shortest bond.", "The values with spin–orbit coupling rest on a further run, with no atom moved and the spins started along c. All the others leave it out.", "In our tests on five chlorides and bromides, the gap in r²SCAN with a U was up to 1.5 eV too narrow.", "With a U, an order of the d orbitals can distort a crystal far more than it really does."], "caution": "Some of these results are doubtful; see the notes after them.", "values": {"magnetic_order": "antiferromagnetic", "kind_of_order_is_decided_in_this_method": true, "net_moment_μB_per_formula_unit": 0.0, "site_moments_μB": {"Fe": [3.58, -3.58]}, "with_spin_orbit": {"sizes_of_spin_moments_μB": {"Fe": 3.58}}, "without_it_on_the_same_k_points": {"sizes_of_spin_moments_μB": {"Fe": 3.58}}, "list_of_orders": [{"order": "the ground state's order (spins opposed in all of the Fe–Fe pairs at 5.93 Å)", "energy_meV_per_magnetic_atom": -2.6}, {"order": "spins opposed in 1/4 of the Fe–Fe pairs at 5.93 Å", "energy_meV_per_magnetic_atom": -2.1}, {"order": "spins opposed in half of the Fe–Fe pairs at 5.93 Å", "energy_meV_per_magnetic_atom": -1.6}, {"order": "spins opposed in 3/4 of the Fe–Fe pairs at 5.93 Å", "energy_meV_per_magnetic_atom": -1.0}, {"order": "parallel spins", "energy_meV_per_magnetic_atom": 0}]}, "structure": {"cell": {"a": 10.909, "c": 9.339}, "sites": [["Ba", "4a", 0, 0, 0], ["Fe", "4b", 0, 0, 0.5], ["I", "16g", 0.0045, 0.1862, 0.3194]], "relaxed_in": "r²SCAN+U+rVV10 (U = 2.5 eV on Fe)", "starting_structure": "a guess, made by putting other elements into a known structure and scaling its cell"}, "ground_state": {"method": "r²SCAN+U+rVV10", "program": "dft", "energy_above_hull_meV_per_atom": 82}, "notes_on_the_results": {"notes": ["By their coarse meshes of k-points, the list's energies can be several meV off.", "The crystal's structure is within 0.1 Å of space group I4_1/amd.", "The crystal's relaxation began in space group I4_1/amd with 12 atoms in the primitive cell, and didn't keep that symmetry.", "Spins are opposed in all of the Fe–Fe pairs at 5.93 Å. The spins form alternating (110) layers, 3.9 Å apart.", "This is the lowest state found from six collinear starts. The list's distances and energies, per Fe, are from rougher runs with fewer k-points, on the structure relaxed from parallel spins. With the full k-points, and relaxed only where that promised a gain, this state lies 2.6 meV per Fe below parallel spins. Relaxing this order promised next to no gain, so its structure is the one to which the parallel start relaxed. The list leaves out the state without moments, which lies at +3900.", "The electrons with a U may settle in several states, and this is the lowest that a search found in this cell. The orbitals with a U have less symmetry than the starting structure, and the atoms were free to follow. A run that starts from free atoms' orbitals, with high parallel spins, ends instead in another insulating state. That lies 4 meV per atom above the lowest state that a search of the orbitals finds, with both on a starting guess that a learned potential had relaxed and DFT hadn't."]}}